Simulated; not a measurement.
{"formula": "Na2ZnB6O11", "space_group": "C2/c", "property": "spin–orbit splittings at the band edges", "method": {"name": "r²SCAN with spin–orbit coupling", "program": "dft", "known_error": "In our tests on 11 semiconductors with no atom heavier than tellurium, r²SCAN's split-off energies were typically 5% under the measured ones (in Carrier and Wei, arXiv:cond-mat/0403409), while its gaps are usually too narrow, and its spin splittings have had only one test against measurement (Sakano et al., arXiv:1205.3005)."}, "notes": ["The bands, and so the gap, were made self-consistent with spin–orbit coupling, with no atom moved.", "The crystal has an inversion, which with time reversal keeps every level twofold, so no band's spins are split.", "Coordinates of k are in the reciprocal axes of the conventional cell.", "The remaining notes are on the crystal's structure and ground state.", "The gap in r²SCAN is typically 20 to 30% too narrow, by our tests."], "structure": {"cell": {"a": 10.679, "b": 7.397, "c": 11.443, "beta": 111.96}, "sites": [["Na", "8f", 0.1441, 0.0874, 0.0352], ["Zn", "4e", 0, 0.3663, 0.25], ["B", "8f", 0.0931, 0.2981, 0.5118], ["B", "8f", 0.1188, 0.2937, 0.7361], ["B", "8f", 0.2356, 0.476, 0.1517], ["O", "4e", 0, 0.6274, 0.25], ["O", "8f", 0.022, 0.2351, 0.3962], ["O", "8f", 0.084, 0.2078, 0.6131], ["O", "8f", 0.1772, 0.4493, 0.5315], ["O", "8f", 0.1863, 0.1711, 0.8413], ["O", "8f", 0.2095, 0.453, 0.7496]], "relaxed_in": "r²SCAN", "starting_structure": "a calculated one from the Materials Project"}, "values": {"r²SCAN_gap_without_the_coupling_eV": 5.41, "r²SCAN_gap_with_the_coupling_eV": 5.4, "valence_top_at": "zone-boundary point k = (0.5, 0.5, −0.5)", "conduction_bottom_at": "Γ", "valence_spin_splitting_meV": 0, "valence_spin_splitting_coefficient_α_eV_Å": 0, "conduction_spin_splitting_meV": 0, "conduction_spin_splitting_coefficient_α_eV_Å": 0}, "ground_state": {"method": "r²SCAN", "program": "dft", "energy_above_hull_meV_per_atom": 8, "magnetic_order": "none"}, "notes_on_the_results": {"notes": ["Without the coupling, neither edge is a threefold level that lies clear of the other bands, so no split-off energy is given.", "The remaining notes are on the crystal's structure and ground state.", "The crystal's relaxation began in space group Cc with 40 atoms in the primitive cell, and ended within 0.03 Å of the higher symmetry of space group C2/c."]}, "run_times": {"this_property": ["r²SCAN+SOC single point with band energies (40 atoms, 30 k-points, with a search for the band edges over many further k-points): 65 s on 16 vCPUs (AMD EPYC)."]}}